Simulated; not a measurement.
{"formula": "Mg3RhAg2In3", "space_group": "P-62m", "property": "relaxed structure and formation energy", "method": {"name": "r²SCAN", "program": "dft", "known_error": "On alloys and other crystals with few anions or none in our tests, it missed measured formation enthalpies by 0.05 eV per atom and volumes by 1.5% on average. Its competing phases and elements may have used any of our builds. Put on one zero, their energies agreed within 0.13 meV per atom in nine of ten, but about one magnetic run in fifty ended in another state."}, "notes": ["A learned potential took the relaxation's first steps, and DFT finished it. No distortion of lower symmetry was looked for, except any that an order of spins or orbitals brings, so the crystal may be unstable against one.", "The hull is built from a list of measured and predicted phases of these elements, in the same method. Most of those were relaxed by a learned potential and then loosely by DFT, which in a few left the potential's cell as it was.", "In our tests the cohesive energies of 22 transition metals missed by 0.4 eV per atom on average, and a compound carries its elements' errors in proportion.", "The states at the Fermi level are averaged over about 0.1 eV.", "The formation energy is relative to hcp Mg, fcc Rh, fcc Ag and tetragonal In.", "Our list of phases has no other structure of this formula, so none was compared."], "structure": {"cell": {"a": 7.845, "c": 3.276}, "sites": [["Mg", "3f", 0.3744, 0, 0], ["Rh", "1a", 0, 0, 0], ["Ag", "2d", "1/3", "2/3", 0.5], ["In", "3g", 0.7207, 0, 0.5]], "relaxed_in": "r²SCAN", "before_relaxation": {"source": "a calculated one from the Alexandria database", "space_group": "P-62m", "cell": {"a": 7.88, "c": 3.345}, "sites": [["Mg", "3f", 0.3745, 0, 0], ["Rh", "1a", 0, 0, 0], ["Ag", "2d", "1/3", "2/3", 0.5], ["In", "3g", 0.7224, 0, 0.5]]}}, "values": {"formation_energy_eV_per_atom": -0.277, "energy_above_hull_meV_per_atom": 18, "cohesive_energy_eV_per_atom": 2.89, "band_gap_eV": 0.0, "states_at_fermi_level_per_eV_per_atom": 0.28, "unenhanced_sommerfeld_coefficient_mJ_per_K2_per_mol_of_atoms": 0.65, "density_g_per_cm3": 7.0, "volume_Å3_per_atom": 19.4, "magnetic_order": "none", "dimensions_of_bonding": 3, "is_polar": false, "nearest_neighbours_Å": {"Rh–In": 2.74, "Ag–In": 2.85, "Mg–Rh": 2.94}, "neighbours": {"Mg": "1 Rh at 2.94 Å, 4 Ag at 2.96 Å, 6 In (4 at 3.11 and 2 at 3.17 Å) and 2 Mg at 3.28 Å", "Rh": "6 In at 2.74 Å and 3 Mg at 2.94 Å", "Ag": "3 In at 2.85 Å, 6 Mg at 2.96 Å and 2 Ag at 3.28 Å", "In": "2 Rh at 2.74 Å, 2 Ag at 2.85 Å, 6 Mg (4 at 3.11 and 2 at 3.17 Å) and 2 In at 3.28 Å [anticuboctahedron]"}, "shortest_distances_of_other_pairs_Å": {"Rh–Rh": 3.28}, "lowest_mixture_of_other_formulas": [{"formula": "MgAg", "space_group": "Pm-3m", "share_of_atoms": 0.444, "formation_energy_eV_per_atom": -0.211, "structure_is_from": "the Materials Project"}, {"formula": "Mg3Rh2In7", "space_group": "C2/c", "share_of_atoms": 0.381, "formation_energy_eV_per_atom": -0.333, "structure_is_by_analogy": true}, {"formula": "RhIn3", "space_group": "P4_2/mnm", "share_of_atoms": 0.127, "formation_energy_eV_per_atom": -0.392, "structure_is_from": "the Materials Project"}, {"formula": "MgRhIn", "space_group": "P4_2/mmc", "share_of_atoms": 0.048, "formation_energy_eV_per_atom": -0.513, "structure_is_from": "Alexandria"}], "energy_above_that_mixture_meV_per_atom": 18}, "notes_on_the_results": {"notes": ["No lower state came from starting with parallel or opposed spins."]}, "run_times": {"relaxation_and_ground_state": ["The learned potential PET-MAD, first guess at the structure, which DFT may not use (9 atoms): 15 s on 4 vCPUs (AMD EPYC).", "r²SCAN single point, 9 runs (9 atoms): from 11 s (275 k-points, light settings) to 23 s (735 k-points) on 4 vCPUs (AMD EPYC), summing to 2.4 min.", "r²SCAN single point, 3 runs (18 atoms, spin-polarised, light settings): from 17 s (150 k-points) to 28 s (198 k-points) on 16 vCPUs (AMD EPYC), summing to 72 s.", "r²SCAN relaxation (9 atoms, 300 k-points, 5 steps): 23 s on 4 vCPUs (AMD EPYC).", "r²SCAN single point with band energies (9 atoms, 300 k-points, bands at 144 k-points): 14 s on 16 vCPUs (AMD EPYC).", "Together these used 35 vCPU-minutes."]}}